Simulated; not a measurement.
{"material": "amorphous SiO₂/largely crystalline HfO₂ with an oxide layer of 75% Ga and 25% Ge", "family": "dipole layers between amorphous silica and largely crystalline hafnia", "design": {"dopant": "Ge", "codopant": "Ga", "share": 75}, "added_cations_1e14_per_cm2": {"Ga": 5.44, "Ge": 1.81}, "method": "Learned potentials made this structure. NEP89 quenched the two films, and PET-MAD relaxed them, and then, with every mass set to 25 u, melted the middle of the stack at 5000 K, held it at 3200 K for 4.5 ps, cooled it to 1400 K in 9 ps and then to 100 K, and relaxed it. r²SCAN at 500 eV (PAW, Γ point, dipole correction) then relaxed it for up to 12 steps, towards 0.12 eV/Å. Atoms tagged 0 stayed where the potentials put them, and those tagged 2 moved as one body. The undoped stacks' and crystalline oxides' values were calculated beforehand in the DFT code, with the same PAW files. A threshold shift is the vacuum step of a blank, which is the same stack with a layer of HfO₂, less this stack's.", "check_against_measurements": "This method missed its check: for six elements, differences between mean shifts were 0.32 V off, where 0.25 was allowed and predicting no change gives 0.44. That supports a large change's direction, and not its size. The other quantities are unchecked. No measured shift was compared for Ga. No measured shift was compared for Ge.", "limits": "There is no silicon channel, gate metal or fixed charge, and the layer was put at the interface by hand. The potentials have no explicit long-range electrostatics. PET-MAD's energies favour large dipoles more than r²SCAN's do, so it probably exaggerates differences between layers. The slab's free faces can set its gap. The melt's height is fixed by an assumed volume for each oxide, which the added thickness mostly repeats.", "note": "This is one small glass. Its step scatters from glass to glass by 0.6 to 1.2 V, depending on the layer, so only the mean of many is a prediction. A state's shares are as the DFT code divides it among the atoms, and another division would give other shares.", "zero_of_the_shifts": "The blank only adds HfO₂ to HfO₂, which should shift nothing, yet its vacuum step lies 0.26 ± 0.05 V from that of the stack with no layer, for an unknown cause. So the zero of these shifts is unsure by about that much, and those from the blank were mostly more negative than the measured ones.", "threshold_shift_of_all_cells_V": {"mean": 0.175, "standard_error": 0.072, "cells": 128, "mean_from_the_stack_with_no_layer": 0.44}, "r2SCAN": {"vacuum_step_hafnia_less_silica_eV": -1.736, "slab_gap_eV": 4.268, "highest_filled_state_shares": {"O": 0.95, "Si": 0.04, "Hf": 0.0, "Ga": 0.01, "Ge": 0.0}, "lowest_empty_state_shares": {"O": 0.55, "Si": 0.01, "Hf": 0.22, "Ga": 0.17, "Ge": 0.05}, "threshold_shift_V": 0.144, "largest_force_left_eV_per_angstrom": 0.118, "dopants": {"Ga": {"effective_coordination_number": 4.23, "oxygen_bond_angstrom": 1.878, "share_of_its_oxygens_on_Si": 0.27, "share_of_its_oxygens_on_Hf": 0.64}, "Ge": {"effective_coordination_number": 3.93, "oxygen_bond_angstrom": 1.744, "share_of_its_oxygens_on_Si": 0.0, "share_of_its_oxygens_on_Hf": 0.43}}, "Si_O_Si_bridges": 43, "oxygens_on_one_Si": 10, "O_O_bonds": 0}, "structure_from_the_learned_potentials": {"cell_angstrom": [10.5, 10.5, 28.0], "elements": "O O O Si O Si O Si O O O Si Si O Si O Si O O Si O O O Si Si O O O Si Si O Si O Si O Si O Si O Si O O Si O Si O O O O Si O O O O O O O O O O Si O Si O Si O O O O O Si O O O O O Hf O Hf Hf Hf Hf O O O O Hf O O Hf O O Hf O O Hf O O Hf O O O Hf O O O O Hf O Hf Hf O O O Hf O Hf O Hf O Hf O O Hf O O O O O O O O O O Hf Hf O Hf O Hf O O Hf O Ga Ga O O O Ga O O Ge O O O O O Ga Ge Ga O O Ga O", "tags": "000101100101110000010110110111000110101010011011010010101100001101010001111121112211212122222212221121112121221222111212111222212112112122122112111111111111111111111", "positions_angstrom": [[5.747, 2.725, 7.445], [1.735, 3.892, 5.477], [0.318, 4.396, 7.623], [6.409, 2.875, 8.941], [6.294, 5.914, 7.305], [5.267, 4.148, 11.689], [9.815, 4.642, 10.265], [0.259, 4.372, 5.996], [9.318, 0.576, 5.215], [1.251, 7.808, 12.162], [5.131, 6.697, 5.21], [9.361, 3.843, 11.66], [0.592, 4.78, 9.205], [10.311, 2.513, 11.689], [8.843, 1.992, 5.875], [10.344, 5.91, 5.593], [7.461, 5.685, 8.408], [9.013, 8.357, 5.855], [1.593, 8.544, 7.579], [7.806, 7.922, 10.72], [6.5, 4.325, 5.254], [5.528, 9.204, 9.595], [0.243, 10.214, 11.899], [5.953, 2.95, 5.856], [1.549, 7.89, 9.046], [6.13, 5.356, 12.461], [3.918, 0.04, 8.442], [0.443, 8.727, 9.819], [0.127, 8.672, 11.406], [4.185, 8.952, 8.789], [9.634, 3.344, 5.385], [9.035, 6.769, 6.057], [1.346, 0.962, 8.247], [2.317, 3.719, 11.452], [6.615, 9.802, 16.374], [6.416, 5.857, 5.676], [1.214, 6.3, 9.175], [2.049, 9.017, 6.096], [6.798, 1.328, 9.305], [10.226, 0.905, 8.278], [7.784, 3.358, 11.916], [4.352, 7.884, 7.548], [3.193, 3.701, 6.205], [1.75, 3.841, 9.932], [5.869, 6.978, 12.9], [0.735, 9.336, 5.239], [3.024, 8.22, 9.686], [5.292, 2.99, 12.849], [9.304, 1.963, 7.444], [6.499, 10.413, 10.158], [8.743, 6.346, 7.63], [9.842, 10.011, 7.551], [3.705, 4.747, 11.548], [4.4, 3.028, 5.292], [7.411, 6.646, 9.736], [3.531, 5.275, 6.686], [5.538, 3.54, 10.193], [1.461, 4.676, 12.485], [7.236, 1.981, 5.54], [2.794, 10.474, 6.204], [9.833, 9.723, 5.951], [7.792, 6.409, 5.102], [9.815, 0.966, 11.409], [8.456, 0.685, 12.16], [3.943, 6.858, 6.312], [9.748, 0.984, 9.79], [7.516, 4.09, 8.724], [9.245, 7.813, 11.476], [2.828, 7.73, 5.499], [3.059, 2.506, 7.327], [2.815, 0.906, 7.557], [6.71, 7.876, 11.892], [2.386, 7.768, 19.278], [5.73, 5.474, 18.689], [1.534, 0.109, 15.319], [9.089, 4.197, 15.504], [0.522, 5.521, 22.468], [5.832, 2.765, 19.264], [5.932, 3.892, 17.347], [0.524, 7.73, 18.504], [2.273, 8.186, 21.363], [7.52, 5.522, 22.468], [1.239, 7.518, 16.762], [6.191, 4.438, 15.466], [7.522, 6.774, 20.884], [8.938, 8.145, 19.197], [9.271, 8.185, 21.366], [5.9, 8.018, 19.269], [7.519, 4.05, 21.08], [5.768, 2.934, 21.37], [0.52, 9.3, 21.08], [9.269, 4.374, 22.895], [7.522, 0.27, 22.474], [7.519, 1.523, 20.892], [4.248, 1.018, 14.697], [0.521, 0.269, 22.474], [5.776, 9.622, 22.896], [2.271, 4.372, 22.898], [7.593, 4.016, 14.164], [0.657, 9.757, 18.389], [7.524, 9.303, 21.077], [7.208, 2.168, 17.1], [7.292, 9.32, 18.358], [4.284, 2.656, 17.199], [5.766, 1.566, 22.847], [0.203, 2.403, 14.325], [2.269, 6.814, 22.836], [2.42, 3.475, 17.18], [5.771, 6.817, 22.838], [4.02, 5.522, 22.466], [9.635, 4.093, 17.513], [4.017, 4.048, 21.078], [9.269, 9.621, 22.898], [9.272, 1.564, 22.847], [4.098, 6.673, 18.73], [9.784, 5.874, 18.424], [2.547, 6.477, 12.634], [2.268, 1.562, 22.849], [0.617, 4.304, 14.494], [5.768, 4.376, 22.892], [0.182, 1.028, 18.838], [5.997, 0.254, 18.933], [3.116, 5.071, 18.051], [2.269, 2.931, 21.373], [0.52, 6.773, 20.883], [4.021, 6.774, 20.883], [2.273, 9.62, 22.893], [2.253, 2.319, 18.999], [9.273, 6.815, 22.84], [7.299, 7.523, 17.196], [2.174, 6.196, 14.516], [0.521, 1.522, 20.891], [0.426, 2.11, 17.079], [2.595, 3.407, 15.031], [9.269, 2.934, 21.372], [4.264, 1.302, 18.734], [4.018, 1.523, 20.891], [5.774, 8.186, 21.364], [3.51, 0.077, 17.383], [4.023, 0.269, 22.474], [4.025, 9.302, 21.08], [8.717, 0.311, 18.658], [7.671, 6.366, 18.776], [0.521, 4.049, 21.081], [6.928, 1.606, 12.47], [2.746, 7.429, 15.804], [9.207, 0.281, 15.705], [6.368, 7.204, 14.402], [7.764, 4.588, 17.834], [3.63, 2.428, 13.776], [3.627, 8.854, 15.042], [7.294, 2.011, 14.294], [0.17, 1.144, 15.499], [4.31, 7.256, 12.695], [5.878, 0.455, 11.542], [9.458, 4.699, 13.073], [2.729, 2.356, 12.146], [4.399, 7.244, 16.8], [7.472, 0.879, 15.776], [3.262, 10.443, 15.644], [7.462, 1.702, 18.944], [7.828, 9.437, 10.105], [9.302, 2.78, 19.177], [5.926, 8.018, 15.947], [0.861, 4.62, 16.509]]}, "structure_after_r2SCAN": {"cell_angstrom": [10.5, 10.5, 28.0], "elements": "O O O Si O Si O Si O O O Si Si O Si O Si O O Si O O O Si Si O O O Si Si O Si O Si O Si O Si O Si O O Si O Si O O O O Si O O O O O O O O O O Si O Si O Si O O O O O Si O O O O O Hf O Hf Hf Hf Hf O O O O Hf O O Hf O O Hf O O Hf O O Hf O O O Hf O O O O Hf O Hf Hf O O O Hf O Hf O Hf O Hf O O Hf O O O O O O O O O O Hf Hf O Hf O Hf O O Hf O Ga Ga O O O Ga O O Ge O O O O O Ga Ge Ga O O Ga O", "tags": "000101100101110000010110110111000110101010011011010010101100001101010001111121112211212122222212221121112121221222111212111222212112112122122112111111111111111111111", "positions_angstrom": [[5.747, 2.725, 7.445], [1.735, 3.892, 5.477], [0.318, 4.396, 7.623], [6.442, 2.85, 8.905], [6.294, 5.914, 7.305], [5.258, 4.118, 11.57], [9.831, 4.66, 10.19], [0.259, 4.372, 5.996], [9.318, 0.576, 5.215], [1.26, 7.788, 12.164], [5.131, 6.697, 5.21], [9.379, 3.829, 11.548], [0.618, 4.792, 9.166], [10.342, 2.515, 11.586], [8.843, 1.992, 5.875], [10.344, 5.91, 5.593], [7.461, 5.685, 8.408], [9.013, 8.357, 5.855], [1.593, 8.544, 7.579], [7.846, 7.935, 10.674], [6.5, 4.325, 5.254], [5.579, 9.194, 9.514], [0.297, 10.218, 11.886], [5.953, 2.95, 5.856], [1.576, 7.897, 9.046], [6.16, 5.333, 12.24], [3.918, 0.04, 8.442], [0.464, 8.716, 9.822], [0.153, 8.671, 11.41], [4.199, 8.957, 8.775], [9.634, 3.344, 5.385], [9.035, 6.769, 6.057], [1.346, 0.962, 8.247], [2.335, 3.663, 11.318], [6.696, 9.68, 16.128], [6.416, 5.857, 5.676], [1.26, 6.301, 9.177], [2.049, 9.017, 6.096], [6.867, 1.31, 9.235], [10.226, 0.905, 8.278], [7.811, 3.326, 11.782], [4.352, 7.884, 7.548], [3.193, 3.701, 6.205], [1.768, 3.81, 9.812], [5.882, 6.927, 12.724], [0.735, 9.336, 5.239], [3.048, 8.228, 9.687], [5.309, 2.987, 12.743], [9.304, 1.963, 7.444], [6.55, 10.395, 10.07], [8.743, 6.346, 7.63], [9.842, 10.011, 7.551], [3.704, 4.707, 11.423], [4.4, 3.028, 5.292], [7.436, 6.635, 9.734], [3.531, 5.275, 6.686], [5.51, 3.472, 10.107], [1.463, 4.614, 12.33], [7.236, 1.981, 5.54], [2.794, 10.474, 6.204], [9.833, 9.723, 5.951], [7.792, 6.409, 5.102], [9.854, 0.954, 11.386], [8.505, 0.657, 12.144], [3.943, 6.858, 6.312], [9.739, 0.948, 9.777], [7.516, 4.09, 8.724], [9.26, 7.83, 11.473], [2.828, 7.73, 5.499], [3.059, 2.506, 7.327], [2.815, 0.906, 7.557], [6.717, 7.924, 11.812], [2.454, 7.586, 19.018], [5.817, 5.352, 18.508], [1.584, 0.008, 15.026], [9.125, 4.118, 15.329], [0.598, 5.339, 22.211], [5.886, 2.6, 19.023], [5.948, 3.78, 17.173], [0.589, 7.571, 18.252], [2.349, 8.003, 21.106], [7.597, 5.34, 22.211], [1.287, 7.363, 16.508], [6.215, 4.392, 15.322], [7.598, 6.592, 20.628], [9.015, 7.995, 18.951], [9.347, 8.003, 21.109], [5.983, 7.87, 19.013], [7.596, 3.868, 20.823], [5.844, 2.752, 21.113], [0.596, 9.118, 20.824], [9.346, 4.192, 22.638], [7.599, 0.087, 22.217], [7.595, 1.341, 20.636], [4.306, 0.875, 14.435], [0.597, 0.086, 22.218], [5.852, 9.44, 22.639], [2.347, 4.19, 22.641], [7.604, 3.998, 14.021], [0.723, 9.596, 18.142], [7.6, 9.12, 20.82], [7.284, 2.055, 16.882], [7.384, 9.176, 18.107], [4.369, 2.46, 16.939], [5.842, 1.384, 22.59], [0.228, 2.332, 14.122], [2.346, 6.632, 22.579], [2.512, 3.322, 16.92], [5.847, 6.635, 22.581], [4.096, 5.339, 22.209], [9.678, 3.937, 17.304], [4.094, 3.866, 20.821], [9.345, 9.438, 22.642], [9.349, 1.382, 22.59], [4.197, 6.553, 18.475], [9.842, 5.726, 18.188], [2.567, 6.417, 12.477], [2.345, 1.38, 22.592], [0.64, 4.224, 14.325], [5.845, 4.194, 22.635], [0.26, 0.868, 18.579], [6.071, 0.098, 18.664], [3.341, 4.915, 17.688], [2.345, 2.749, 21.116], [0.597, 6.591, 20.626], [4.098, 6.592, 20.626], [2.35, 9.437, 22.636], [2.326, 2.168, 18.743], [9.35, 6.633, 22.583], [7.403, 7.387, 16.946], [2.278, 6.038, 14.345], [0.597, 1.339, 20.634], [0.478, 1.939, 16.833], [2.637, 3.266, 14.819], [9.345, 2.751, 21.115], [4.325, 1.123, 18.462], [4.094, 1.34, 20.634], [5.85, 8.003, 21.107], [3.55, -0.089, 17.11], [4.099, 0.087, 22.217], [4.102, 9.119, 20.823], [8.794, 0.158, 18.398], [7.749, 6.22, 18.534], [0.597, 3.866, 20.824], [6.967, 1.581, 12.358], [2.823, 7.315, 15.589], [9.249, 0.161, 15.422], [6.414, 7.014, 14.228], [7.811, 4.429, 17.64], [3.672, 2.311, 13.574], [3.633, 8.722, 14.747], [7.306, 2.004, 14.16], [0.215, 1.024, 15.244], [4.327, 7.186, 12.512], [5.913, 0.442, 11.444], [9.471, 4.691, 12.947], [2.765, 2.282, 11.955], [4.488, 7.199, 16.578], [7.532, 0.781, 15.553], [3.302, 10.305, 15.365], [7.525, 1.54, 18.693], [7.88, 9.428, 10.021], [9.371, 2.607, 18.943], [6.035, 7.907, 15.731], [0.924, 4.466, 16.338]]}, "run_times": ["melt and quench of 2 cells with the learned potential PET-MAD, 64 runs (165 atoms): 2,608 to 5,691 s each on 4 vCPUs (AMD EPYC, Intel Xeon).", "r²SCAN relaxation, 128 runs (165 atoms): 103 to 816 s each on 16 vCPUs (AMD EPYC, Intel Xeon).", "HSE06 single point, 4 runs (165 atoms): 396 to 759 s each on 16 vCPUs (AMD EPYC)."]}